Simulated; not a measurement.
{"formula": "Cs2AgNbSe4", "space_group": "Fddd", "property": "phonon spectrum", "method": {"name": "harmonic phonons by finite displacements in r²SCAN+rVV10", "program": "The DFT code for the forces and phonopy 4.13 for the interpolation, with our own scripts for the force constants and sums", "known_error": "In our tests of r²SCAN on insulators without moments, the highest optical frequency at Γ, without any longitudinal shift, was typically 1.3% from the measured one (91 crystals) and the entropy at 298 K 1.2% (62), with nine in ten within about 6 and 4%, but one soft polar mode was 30% too low."}, "notes": ["The force constants are from frozen waves at 5 distinct wavevectors, on a superlattice that is at least 12 Å across.", "The LO–TO splitting is from Born charges and ε∞ found by perturbation theory with r²SCAN.", "The optical frequencies at Γ are without the shift of the longitudinal modes.", "The sums over the modes are given whether or not the crystal survives to each temperature, and leave out anharmonicity and thermal expansion.", "An instability between the calculated wavevectors could be missed, as could a weak one to a uniform strain.", "The Debye temperature is that of a Debye spectrum with the same mean frequency, and can lie far from the usual one, which rests on the sound waves.", "The dispersion's lines are in the reciprocal axes of the conventional cell, and run from Γ up to the wave that doubles the primitive cell. A point with * is interpolated, which is least sure for the lowest branches, and can make a real mode imaginary. At ζ = 0 the longitudinal modes have their shift for that direction.", "Wavevectors q are in the reciprocal axes of the conventional cell. After ≡ comes the shortest equivalent one.", "The remaining notes are on the crystal's structure and ground state.", "r²SCAN+rVV10 puts Cu's and Ag's filled d levels too high, so such a compound's gap is typically 0.6 to 1.1 eV too narrow, and can close."], "caution": "Some of these results are doubtful; see the notes after them.", "structure": {"origin_choice": 2, "cell": {"a": 6.097, "b": 14.423, "c": 25.071}, "sites": [["Cs", "16g", 0.125, 0.125, 0.4442], ["Ag", "8a", 0.125, 0.125, 0.125], ["Nb", "8b", 0.125, 0.125, 0.625], ["Se", "32h", 0.0965, 0.2761, 0.9316]], "relaxed_in": "r²SCAN+rVV10", "starting_structure": "a measured one from the Crystallography Open Database"}, "values": {"has_imaginary_modes": null, "highest_frequency_cm-1": 323, "optical_frequencies_at_gamma_cm-1": [17, 20, 28, 38, 39, 40, 42, 49, 55, 57, 57, 63, 63, 65, 66, 67, 69, 70, 71, 73, 74, 100, 102, 104, 105, 105, 110, 118, 120, 138, 139, 140, 140, 153, 154, 172, 172, 244, 245, 309, 311, 312, 314, 315, 320], "highest_longitudinal_frequency_at_gamma_cm-1": 323, "frequencies_at_zone_boundary_cm-1": {"q = (0, 0, 1)": [7, 7, 18, 18, 28, 28, 33, 33, 41, 41, 52, 52, 57, 57, 60, 60, 65, 65, 70, 70, 73, 73, 78, 78, 101, 101, 104, 104, 107, 107, 119, 119, 139, 139, 140, 140, 153, 153, 172, 172, 244, 244, 309, 309, 314, 314, 320, 320], "q = (1, 0, 0) ≡ (0, 1, 1)": [20, 20, 32, 32, 33, 33, 41, 41, 42, 42, 50, 50, 54, 54, 63, 63, 63, 63, 69, 69, 69, 69, 73, 73, 101, 101, 102, 102, 108, 108, 120, 120, 138, 138, 140, 140, 154, 154, 173, 173, 244, 244, 311, 311, 314, 314, 320, 320], "q = (0, 1, 0)": [23, 23, 29, 29, 39, 39, 40, 40, 42, 42, 43, 43, 56, 56, 62, 62, 64, 64, 68, 68, 69, 69, 74, 74, 101, 101, 102, 102, 108, 108, 120, 120, 138, 138, 141, 141, 154, 154, 173, 173, 244, 244, 311, 311, 315, 315, 319, 319], "q = (1/2, 1/2, 1/2)": [28, 29, 31, 34, 35, 36, 39, 39, 43, 43, 51, 53, 56, 58, 63, 64, 65, 66, 67, 69, 72, 73, 93, 94, 94, 94, 97, 98, 108, 108, 110, 112, 140, 140, 141, 142, 161, 162, 168, 169, 245, 246, 314, 315, 315, 316, 319, 323]}, "dispersion_cm-1": {"(ζ, 0, 0)": {"ζ = 0": [0, 0, 0, 17, 20, 28, 38, 39, 42, 42, 49, 57, 57, 57, 63, 63, 65, 66, 67, 70, 71, 73, 73, 74, 100, 102, 104, 105, 105, 110, 120, 121, 138, 139, 140, 140, 153, 154, 172, 172, 244, 245, 311, 312, 315, 315, 320, 323], "ζ = 1/2*": [26, 27, 29, 33, 34, 36, 42, 42, 43, 45, 54, 55, 55, 56, 60, 62, 64, 65, 69, 70, 72, 74, 92, 93, 95, 95, 97, 98, 107, 108, 110, 113, 140, 141, 141, 142, 161, 162, 168, 169, 245, 246, 314, 314, 315, 318, 318, 322], "ζ = 1": [20, 20, 32, 32, 33, 33, 41, 41, 42, 42, 50, 50, 54, 54, 63, 63, 63, 63, 69, 69, 69, 69, 73, 73, 101, 101, 102, 102, 108, 108, 120, 120, 138, 138, 140, 140, 154, 154, 173, 173, 244, 244, 311, 311, 314, 314, 320, 320]}, "(0, ζ, 0)": {"ζ = 0": [0, 0, 0, 17, 20, 28, 39, 40, 40, 42, 49, 55, 57, 57, 63, 63, 65, 66, 67, 69, 70, 73, 74, 84, 100, 102, 104, 105, 105, 110, 118, 120, 138, 139, 140, 141, 153, 154, 172, 172, 244, 245, 309, 311, 315, 315, 320, 321], "ζ = 1/2*": [10, 19, 25, 25, 30, 30, 33, 40, 42, 43, 47, 51, 55, 59, 60, 63, 65, 65, 68, 69, 69, 71, 71, 80, 100, 101, 103, 104, 106, 109, 119, 120, 138, 139, 140, 141, 154, 154, 172, 172, 244, 244, 310, 312, 313, 317, 318, 321], "ζ = 1": [23, 23, 29, 29, 39, 39, 40, 40, 42, 42, 43, 43, 56, 56, 62, 62, 64, 64, 68, 68, 69, 69, 74, 74, 101, 101, 102, 102, 108, 108, 120, 120, 138, 138, 141, 141, 154, 154, 173, 173, 244, 244, 311, 311, 315, 315, 319, 319]}, "(0, 0, ζ)": {"ζ = 0": [0, 0, 0, 17, 20, 28, 38, 39, 40, 42, 50, 55, 57, 57, 63, 63, 65, 66, 67, 69, 71, 73, 74, 82, 100, 102, 104, 105, 105, 110, 118, 120, 139, 139, 140, 140, 153, 154, 172, 172, 244, 245, 309, 311, 312, 315, 320, 321], "ζ = 1/2*": [5, 5, 15, 17, 19, 29, 37, 38, 39, 42, 51, 56, 57, 57, 58, 62, 63, 66, 69, 71, 73, 73, 73, 81, 101, 101, 104, 105, 106, 109, 119, 120, 139, 139, 140, 140, 153, 154, 172, 172, 244, 244, 309, 310, 313, 315, 320, 321], "ζ = 1": [7, 7, 18, 18, 28, 28, 33, 33, 41, 41, 52, 52, 57, 57, 60, 60, 65, 65, 70, 70, 73, 73, 78, 78, 101, 101, 104, 104, 107, 107, 119, 119, 139, 139, 140, 140, 153, 153, 172, 172, 244, 244, 309, 309, 314, 314, 320, 320]}}, "density_of_states": {"bin_width_cm-1": 20, "percent_of_modes": [1, 13, 16, 19, 5, 13, 3, 9, 5, 0, 0, 0, 4, 0, 0, 10, 2]}, "mean_frequency_cm-1": 119, "mean_frequency_by_element_cm-1": {"Cs": 54, "Ag": 88, "Nb": 224, "Se": 132}, "debye_temperature_of_the_mean_frequency_K": 228, "widest_gap_cm-1": 71, "branch_groups": [{"branches": 32, "range_cm-1": [0, 121], "kinetic_energy_percent": {"Se": 42, "Cs": 37, "Ag": 13}}, {"branches": 4, "range_cm-1": [138, 142], "kinetic_energy_percent": {"Se": 71, "Ag": 27}}, {"branches": 2, "range_cm-1": [153, 162], "kinetic_energy_percent": {"Se": 84, "Ag": 15}}, {"branches": 2, "range_cm-1": [168, 173], "kinetic_energy_percent": {"Se": 79, "Ag": 13}}, {"branches": 2, "range_cm-1": [244, 246], "kinetic_energy_percent": {"Se": 99}}, {"branches": 6, "range_cm-1": [309, 323], "kinetic_energy_percent": {"Nb": 60, "Se": 39}}], "zero_point_energy_meV_per_atom": 22.1, "vibrational_free_energy_meV_per_atom": {"50 K": 20, "100 K": 11, "200 K": -20, "298 K": -63, "600 K": -237, "1000 K": -528}, "vibrational_entropy_J_per_K_mol_atoms": {"50 K": 10.7, "100 K": 22.1, "200 K": 36.9, "298 K": 46.2, "600 K": 63.3, "1000 K": 76.0}, "isochoric_heat_capacity_J_per_K_mol_atoms": {"50 K": 13.4, "100 K": 19.2, "200 K": 22.9, "298 K": 23.9, "600 K": 24.7, "1000 K": 24.8}, "isochoric_specific_heat_at_298_K_J_per_g_K": 0.245, "mean_on_site_force_constant_N_per_m": {"Cs": 26, "Ag": 66, "Nb": 349, "Se": 113}, "rms_displacement_along_one_axis_at_298_K_Å": null, "rms_displacement_along_one_axis_at_0_K_Å": null, "rms_displacement_by_axis_at_298_K_Å": null}, "ground_state": {"method": "r²SCAN+rVV10", "program": "dft", "energy_above_hull_meV_per_atom": 0, "magnetic_order": "none"}, "notes_on_the_results": {"notes": ["The mode of 7 cm⁻¹ at the zone-boundary point q = (0, 0, 1) is within the calculation's noise of zero, and so might be imaginary.", "The zone's boundary is listed only where a wave doubles the cell. The softest mode there has 41% of its kinetic energy on Se, 33% on Cs, 14% on Ag and 12% on Nb.", "A mode at Γ or on the zone's boundary is too soft, beside the calculation's noise, to be sure of its frequency or that it's real, so the displacements are unsettled and may be far off, and the sums at 50 to 200 K are less sure than the rest."]}, "run_times": {"this_property": ["r²SCAN+rVV10 single point, 60 runs: from 17 s (16 atoms, 72 k-points) to 72 s (32 atoms, 36 k-points) on 16 vCPUs (AMD EPYC), summing to 47 min.", "r²SCAN DFPT permittivity and Born charges with their ground state (16 atoms, 45 k-points, further k-points of its own for the field's response): 23 s on 16 vCPUs (AMD EPYC).", "phonopy, phonon spectrum and thermal properties from given force constants (16 atoms): 8 s on 4 vCPUs (Intel Xeon).", "phonopy, phonon density of states from given force constants (16 atoms): 4 s on 4 vCPUs (Intel Xeon).", "phonopy, phonon dispersion from given force constants (16 atoms): 2 s on 4 vCPUs (Intel Xeon).", "Together these used 13 vCPU-hours."]}}